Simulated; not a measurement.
{"formula": "Ti4CrSb2", "space_group": "I4/mcm", "property": "plasma frequency and Fermi velocity", "method": {"name": "r²SCAN", "program": "The DFT code and BoltzTraP2 26.3.1", "known_error": "In our tests on 28 metals, its plasma frequencies missed the measured ones by 13% in the median and were mostly too high, most of all in the magnets Fe and FeSn, at 1.7 and 2.6 times the measured."}, "notes": ["BoltzTraP2 interpolated the bands from 210 irreducible k-points. The sums over the Fermi surface are at 300 K, without spin–orbit coupling. The plasma frequency is Drude's, unscreened. All electrons are taken to have one mean free path λ, which isn't calculated. Correlations that make electrons heavier are left out.", "These are the figures of the magnetic order that is given, and can change much with that order.", "The remaining notes are on the crystal's structure and ground state.", "r²SCAN puts the magnetic metals Cr, Fe and Co too low in energy beside many of their compounds, so one that has been made can seem unstable, most of all where that element is among its competing phases."], "caution": "Some of these results are doubtful; see the notes after them.", "values": {"plasma_frequency_eV": 1.46, "rms_fermi_velocity_1e5_m_per_s": 2.42, "resistivity_times_mean_free_path_1e-16_ohm_m2": 61.2, "lowest_plasma_frequency_eV": 0.88, "highest_plasma_frequency_eV": 2.21, "resistivity_times_mean_free_path_along_best_axis_1e-16_ohm_m2": 27.2, "resistivity_times_mean_free_path_along_worst_axis_1e-16_ohm_m2": 164, "spin_polarisation_of_current_percent": -12}, "structure": {"cell": {"a": 10.334, "c": 5.017}, "sites": [["Ti", "16k", 0.0801, 0.1985, 0], ["Cr", "4a", 0, 0, 0.25], ["Sb", "8h", 0.1454, 0.6454, 0]], "relaxed_in": "r²SCAN", "starting_structure": "a guess, made by putting other elements into another crystal's structure, and relaxing or resizing it with learned potentials"}, "ground_state": {"method": "r²SCAN", "program": "dft", "energy_above_hull_meV_per_atom": 91, "magnetic_order": "ferrimagnetic", "kind_of_order_is_decided_in_this_method": false}, "notes_on_the_results": {"notes": ["The plasma frequency is 0.88 eV in the ab plane and 2.21 along c, with a root mean square of 1.46.", "The resistivity times λ is 164 × 10⁻¹⁶ Ω m² in the ab plane and 27.2 along c, with a harmonic mean of 61.2.", "The mean plasma frequency is 0.97 eV for the majority spin and 1.10 eV for the minority spin, which add in squares. In these sums the two spins have 0.13 and 0.14 states per eV and atom, with root-mean-square velocities of 2.28 and 2.55 × 10⁵ m/s. With one relaxation time, the current's spin polarisation is 12%, in favour of the minority spin.", "In this method it has few carriers, whose number rests on a slight overlap of the bands, so these figures are only rough.", "The remaining notes are on the crystal's structure and ground state.", "The magnetic order is undecided, since the lowest states are too close to rank with confidence. DFT often gives a metal weak moments that the real one lacks, so this one's may not be real."]}, "run_times": {"this_property": ["r²SCAN single point with band energies, 5 runs (14 atoms, 320 k-points, spin-polarised): from 38 s (bands at 42 k-points) to 2.0 min (bands at 210 k-points) on 16 vCPUs, summing to 6.5 min.", "BoltzTraP2, band interpolation and Boltzmann transport, 3 runs (14 atoms): from 4 s (20 bands, 42 irreducible k-points) to 5 s (21 bands, 210 irreducible k-points) on 4 vCPUs (AMD EPYC), summing to 13 s.", "Together these used 1.8 vCPU-hours."]}}